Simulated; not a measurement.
{"formula": "Ca3ZnO4", "space_group": "P4/mmm", "property": "large polarons", "method": {"name": "r²SCAN, by Fröhlich's model and Feynman's solution of it, from the band masses, the Born charges and the vibrations at Γ", "program": "dft", "known_error": "In our tests on six simple semiconductors and halides, the electrons' coupling lay within 20% of the value that follows from measurements in five (listed by Devreese, arXiv:cond-mat/0004497) and was half of it in CuCl (whose measured phonon we took from memory), and holes, edges of d or f bands and compounds of Pb, Bi or Po weren't tested."}, "notes": ["Masses are in electron masses, at the polar phonons' energy from each band edge, and α is the Fröhlich coupling. The model leaves out short-range forces, which can trap a carrier whatever its α.", "Here k is in the reciprocal vectors of the cell that is given.", "The remaining notes are on the crystal's structure and ground state.", "The gap in r²SCAN is typically 20 to 30% too narrow, by our tests."], "caution": "Some of these results are doubtful; see the notes after them.", "structure": {"cell": {"a": 3.335, "c": 9.232}, "sites": [["Ca", "1a", 0, 0, 0], ["Ca", "2h", 0.5, 0.5, 0.263], ["Zn", "1b", 0, 0, 0.5], ["O", "1c", 0.5, 0.5, 0], ["O", "1d", 0.5, 0.5, 0.5], ["O", "2g", 0, 0, 0.2666]], "relaxed_in": "r²SCAN", "starting_structure": "a calculated one from the Alexandria database"}, "values": {"electron_frohlich_coupling": null, "electron_polaron_binding_meV": null, "electron_polaron_mass_m_e": null, "hole_frohlich_coupling": null, "hole_polaron_binding_meV": null, "hole_polaron_mass_m_e": null, "mean_longitudinal_polar_phonon_meV": null}, "ground_state": {"method": "r²SCAN", "program": "dft", "energy_above_hull_meV_per_atom": 84, "magnetic_order": "none"}, "notes_on_the_results": {"notes": ["A vibration at Γ is imaginary, at 170i cm⁻¹, so the crystal would distort. That vibration's kinetic energy is 65% O and 35% Zn.", "ε∞ is 3.91. What follows is for the undistorted crystal, and leaves out any vibration that stays imaginary with the long wave's own field. By the others, 1/ε∞ − 1/ε₀, as a mean over directions, is 0.207. The longitudinal polar modes that screen most lie between 31 and 80 meV. Of all this, only ε∞ counts as a value.", "Electrons, at Γ: the conductivity mass is 0.42, and α uses ⟨√m⟩² = 0.42. Summed over the polar modes, α is 2.04, and with a mean phonon of 60 meV the length √(ħ/2mω) is 12.3 Å. The polaron is bound by 127 meV, and its mass is 0.62. None of these numbers for the electrons counts as a value, since the crystal would distort.", "Holes, at a point near k = (0.22, 0.21, 0.5): the conductivity mass is 1.5, and α uses ⟨√m⟩² = 1.8. Summed over the polar modes, α is 4.23, and with a mean phonon of 60 meV the length √(ħ/2mω) is 6.0 Å. The polaron is bound by 270 meV, and its mass is 6.0. With the band's anisotropy, the coupling is taken to add to the polaron's mass as α = 5.03 would in a round band. By direction and band, the masses run from about 1.0 to 7.1 or more, so one mass stands for them only roughly. So heavy a carrier, with so short a length, may really be a small polaron, which this model doesn't describe. None of these numbers for the holes counts as a value, since the crystal would distort, and since in r²SCAN another valley at X, or a flat stretch of the band, lies within 0.05 eV of their edge, and the model leaves that out."]}, "run_times": {"this_property": ["r²SCAN DFPT Γ-point phonons, permittivity and Born charges with their ground state (8 atoms, 100 k-points, further k-points of its own for the field's response): 32 s on 4 vCPUs (AMD EPYC).", "r²SCAN single point with band energies, 5 runs (8 atoms, 100 k-points): from 7 s (bands at 1 k-point) to 13 s (bands at 197 k-points) on 4 vCPUs (AMD EPYC), summing to 44 s.", "Together these used 5.1 vCPU-minutes."]}}